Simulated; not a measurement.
{"formula": "Cu6GaGe", "space_group": "P-6m2", "property": "orbital make-up of the electronic states", "method": {"name": "r²SCAN, with Löwdin's projections of the states", "program": "our DFT code", "known_error": "In our tests on 61 crystals, our DFT code and VASP agreed within 0.05 eV on a centre and 1 point on a share nine times in ten, but another choice of orbitals often changes a share by 10 to 60% of itself, and typically moves a centre by 0.1 eV, or by 0.3 for an early metal's d and 0.7 for a metal's p."}, "notes": ["Our DFT code projects the states on free atoms' orbitals, made orthogonal by Löwdin's method, and our own script averages over energy, so counts and shares are approximate.", "A shell's centre is the mean energy of the middle 80% of its filled states, over all its element's atoms, and its marks are the means around their 10% and 90% points. Its count includes its share of the bonds, so a formally empty shell has one too.", "Energies are from the Fermi level, and states are counted down to −12 eV, or −17 for Ga 4s, Ga 4p, Ge 4s and Ge 4p. A shell may have gaps between its marks, so its centre is a mean and needn't be a level. Weight in a distant band can pull a mark far out, and the centre too.", "Densities of states are of both spins, and are converged to about 5%, except beside narrow peaks and in dips. Those at the Fermi level are averaged over about 0.1 eV, so beside a steep edge they take in its tail.", "The rest of the states lies in shells that aren't named, such as most elements' outer s, or in no orbital, as between the atoms. Most metals' empty p shells aren't projected on, so their neighbours' counts and shares take in part of that weight."], "structure": {"cell": {"a": 5.212, "c": 4.169}, "sites": [["Cu", "3j", 0.5021, 0.4979, 0], ["Cu", "3k", 0.8321, 0.1679, 0.5], ["Ga", "1a", 0, 0, 0], ["Ge", "1d", "1/3", "2/3", 0.5]], "relaxed_in": "r²SCAN", "starting_structure": "a calculated one from the Alexandria database"}, "values": {"filled_shells": {"Cu 3d": {"electrons_per_atom": 9.7, "centre_eV": -3.4, "lower_mark_eV": -4.8, "upper_mark_eV": -2.2}, "Ga 4s": {"electrons_per_atom": 1.4, "centre_eV": -7.22, "lower_mark_eV": -9.6, "upper_mark_eV": -1.6}, "Ga 4p": {"electrons_per_atom": 2.9, "centre_eV": -3.95, "lower_mark_eV": -7.8, "upper_mark_eV": -0.5}, "Ge 4s": {"electrons_per_atom": 1.6, "centre_eV": -9.15, "lower_mark_eV": -11.5, "upper_mark_eV": -1.9}, "Ge 4p": {"electrons_per_atom": 3.4, "centre_eV": -4.32, "lower_mark_eV": -7.5, "upper_mark_eV": -0.8}}, "states_at_the_fermi_level_per_eV_per_atom": 0.3, "mean_states_per_eV_per_atom_in_ranges_from_the_fermi_level": {"−1.5 to 0 eV": 0.37, "−0.3 to 0 eV": 0.32, "0 to 0.3 eV": 0.28, "0 to 1.5 eV": 0.23}, "shares_at_the_fermi_level_percent": {"Cu 3d": 29, "Ga 4p": 22, "Ge 4p": 19, "Ge 4s": 3, "Ga 4s": 3, "the rest": 24}, "states_at_the_fermi_level_per_eV_per_atom_of_its_element": {"Cu 3d": 0.12, "Ga 4s": 0.081, "Ga 4p": 0.53, "Ge 4s": 0.084, "Ge 4p": 0.45}}, "ground_state": {"method": "r²SCAN", "program": "our DFT code", "energy_above_hull_meV_per_atom": 16, "magnetic_order": "none"}, "notes_on_the_results": {"notes": ["Within 1.5 eV of the Fermi level the density of states, per eV and atom and averaged over about 0.1 eV, is highest (0.52) at −1.45 eV. Within 1.5 eV of the Fermi level it is lowest (0.18) at the upper end of that range."]}, "run_times": {"this_property": ["Our DFT code, r²SCAN single point with density of states (8 atoms, 576 k-points, 3,600-point k-mesh for the density of states): 84 s on 4 vCPUs (AMD EPYC)."]}}